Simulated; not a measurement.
{"property": "how strain changes a point defect's energies", "host": "rock-salt TaC", "formula": "TaC", "defect": "S on a site of Ta", "symbol": "S_Ta", "method": "Plane-wave PAW DFT, in a supercell of 128 sites with 6×6×6 k-points, Methfessel–Paxton smearing of 0.2 eV and the defect's own symmetry, at 0 K and without vibrations, dispersion or spin–orbit coupling. It started on that site and was rattled and relaxed, and no other site was searched. PBEsol relaxed the atoms to 0.005 eV/Å without strain, and to 0.01 at each strain of the series. r²SCAN and RPBE each moved the atoms again, without strain. Each method has its own lattice and elastic constants, and its cutoff's middle is 390 eV in PBEsol, 450 eV in r²SCAN and 390 eV in RPBE. Each relaxed cell was searched for lower electronic states of that symmetry. A strained one starts from the unstrained structure and magnetic order, so another form may come lower under strain. Dipoles come from the stress less the perfect supercell's, averaged over the defect's own symmetry.", "known_error": "On about 4×4×4 k-points the main method (PBEsol, or RPBE in Fe, Co and Ni) missed 63 measured volumes of solutes and vacancies in elemental metals by just over 25% of their mean size on average, with every clear sign right, which narrowly fails a mark that was set beforehand. It was worst in iron and for both vacancies that were checked, whose contractions came out about twice the measured ones. No compound was checked. The series' departures from straight lines depend on the k-mesh, and are unsure.", "definitions": "Strain and stress are positive in tension. The conventional cell's a lies along x and its b in the plane of x and y, and tensors are listed as xx, yy, zz, yz, xz and xy. The elastic dipole is minus the formation energy's slope in the strain, with the atoms' chemical potentials fixed. The relaxation volume is that energy's slope in the pressure, where 1 Å³ is 6.24 meV/GPa. It's the crystal's change of volume at a fixed number of sites. An atom's listed neighbours are only its nearest, and may leave out bonds that are over about a tenth longer. Under biaxial strain the crystal is a film on the named plane with a free face, and under uniaxial stress a bar along the named direction with free sides, both by linear elasticity.", "notes": [], "host_crystal": {"space_group": "Fm-3m", "a_b_c_Å": {"PBEsol": [4.439, 4.439, 4.439], "r²SCAN": [4.462, 4.462, 4.462], "RPBE": [4.495, 4.495, 4.495]}, "volume_per_atom_Å3": {"PBEsol": 10.93, "r²SCAN": 11.1, "RPBE": 11.36}, "bulk_modulus_GPa": {"PBEsol": 341, "r²SCAN": 336, "RPBE": 310}, "elastic_constants_in_PBEsol_GPa": {"C11": 774, "C12": 125, "C44": 185}}, "structure_in_PBEsol": {"point_group_within_0.04_Å": "3m", "in_words": "One S has 3 C at 1.83 Å, and lies 0.39 Å from a site of Ta, which in the perfect crystal has 6 neighbours at a mean 2.22 Å.", "nearest_atoms_Å": ["S 0.00 0.00 0.00", "C 0.21 1.80 0.21", "C 0.21 -0.21 -1.80", "C -1.80 -0.21 0.21"]}, "Bader_charges_and_volumes_in_PBEsol": "S +0.54 e and 10.4 Å³; the perfect host's C -1.86 e and 10.9 Å³; the perfect host's Ta +1.86 e and 10.9 Å³", "elastic_dipole_eV": {"PBEsol": [-2.0, -2.0, -2.0, -0.8, 0.8, -0.8], "r²SCAN": [0.9, 0.9, 0.9, -1.5, 1.5, -1.5], "RPBE": [0.1, 0.1, 0.1, -1.2, 1.2, -1.2]}, "relaxation_volume_Å3": {"PBEsol": -1.0, "r²SCAN": 0.4, "RPBE": 0.0}, "slopes_of_the_formation_energy": {"meV_per_%_of_biaxial_strain": {"(0 0 1)": {"PBEsol": 34, "r²SCAN": -14, "RPBE": -1}}, "meV_per_%_of_strain_under_uniaxial_stress": {"[1 0 0]": {"PBEsol": 15, "r²SCAN": -6, "RPBE": 0}}}, "agreement_of_the_methods": "Each of the defect's volumes and slopes has 3 methods. Of the 3 that aren't close to zero, they differ on the sign of 3 (the volume of the defect, the biaxial slope for the defect on (0 0 1) and the uniaxial slope for the defect on [1 0 0]), and their range is a median 142% of the largest size.", "series_in_PBEsol": {"hydrostatic_pressure": {"volume_change_%": [-1.5, 0.0, 1.5], "pressure_GPa": [5.29, 0.0, -4.95], "defect": {"change_in_formation_energy_meV": [-41, 0, 21], "mean_distance_from_S_to_its_3_nearest_C_Å": [1.829, 1.826, 1.825]}}, "biaxial_strain_on_(0 0 1)": {"strain_%": [-2.0, -1.0, 0.0, 1.0, 2.0], "stress_GPa": [-19.39, -9.12, 0.0, 8.07, 15.18], "volume_change_per_unit_strain": 1.68, "defect": {"change_in_formation_energy_meV": [-178, -59, 0, 14, -14], "mean_distance_from_S_to_its_3_nearest_C_Å": [1.839, 1.829, 1.826, 1.825, 1.824]}}, "uniaxial_stress_along_[1 0 0]": {"strain_%": [-1.0, 0.0, 1.0], "stress_GPa": [-7.78, 0.0, 7.0], "volume_change_per_unit_strain": 0.72, "defect": {"change_in_formation_energy_meV": [-23, 0, 5], "mean_distance_from_S_to_its_3_nearest_C_Å": [1.827, 1.826, 1.825]}}}, "run_times": ["PBEsol relaxation, in the DFT code (128 atoms): 123 s on 32 vCPUs (Intel Xeon).", "PBEsol relaxation and search for lower states of the perfect supercell, in the DFT code (128 atoms): 142 s on 32 vCPUs (Intel Xeon).", "PBEsol relaxation and search for lower states, in the DFT code (128 atoms): 1,390 s on 32 vCPUs (Intel Xeon).", "PBEsol relaxations and searches for lower states under strain of the perfect supercell, in the DFT code, 3 runs (128 atoms): 517 to 1,836 s each on 32 vCPUs (AMD EPYC, Intel Xeon).", "PBEsol relaxations and searches for lower states under strain, in the DFT code, in which at least one calculation stopped for want of memory, 3 runs (128 atoms): 590 to 1,070 s each on 32 vCPUs (AMD EPYC, AMD EPYC 9755, Intel Xeon).", "PBEsol relaxations and searches for lower states under strain, in the DFT code, 3 runs (128 atoms): 1,843 to 16,685 s each on 32 vCPUs (AMD EPYC, Intel Xeon).", "r²SCAN relaxation and search for lower states of the perfect supercell, in the DFT code (128 atoms): 193 s on 32 vCPUs (AMD EPYC).", "r²SCAN relaxation and search for lower states, in the DFT code, in which at least one calculation stopped for want of memory (128 atoms): 993 s on 32 vCPUs (AMD EPYC 9755).", "r²SCAN relaxation and search for lower states, in the DFT code (128 atoms): 1,256 s on 32 vCPUs (AMD EPYC).", "RPBE relaxation and search for lower states of the perfect supercell, in the DFT code (128 atoms): 167 s on 32 vCPUs (Intel Xeon).", "RPBE relaxation and search for lower states, in the DFT code (128 atoms): 1,360 s on 32 vCPUs (AMD EPYC 9755)."]}